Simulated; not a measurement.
{"formula": "PrZn2PN4", "space_group": "I-42m", "property": "band gap", "method": {"name": "HSE06, without phonons or spin–orbit coupling", "program": "our DFT code", "known_error": "In our tests on six semiconductors with 4f electrons in the core, HSE06's gap was narrower than the measured one, mostly an edge of absorption, by 0.35 eV on average and by up to 0.6."}, "notes": ["Real 4f levels can lie within the gap, and absorb light below it.", "Coordinates of k are in the reciprocal axes of the conventional cell.", "The remaining notes are on the crystal's structure and ground state.", "Pr is calculated as trivalent, with its 4f electrons held in the core, so their moment and levels are left out. Its PAW file is pslibrary's, regenerated with an added f projector that was set by agreement with VASP."], "values": {"band_gap_eV": 3.44, "gap_type": "indirect", "valence_top_at": "zone-boundary point k = (0.5, 0.5, 0)", "conduction_bottom_at": "Γ", "least_direct_gap_eV": 3.58, "least_direct_gap_at": "zone-boundary point k = (0, 0, 1)"}, "structure": {"cell": {"a": 5.224, "c": 6.896}, "sites": [["Pr", "2a", 0, 0, 0], ["Zn", "4d", 0, 0.5, 0.25], ["P", "2b", 0, 0, 0.5], ["N", "8i", 0.1849, 0.1849, 0.3638]], "relaxed_in": "r²SCAN", "starting_structure": "a calculated one from the Alexandria database"}, "ground_state": {"method": "r²SCAN", "program": "our DFT code", "energy_above_hull_meV_per_atom": 0, "band_gap_eV": 2.55, "magnetic_order_without_4f_moments": "none"}, "run_times": {"this_property": ["Our DFT code, HSE06 single point with band energies (8 atoms, 5×5×5 k-mesh, bands at 4 k-points): 26 s on 16 vCPUs (AMD EPYC)."]}}